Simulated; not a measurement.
{"formula": "ZnScMo3O8", "space_group": "Cc", "property": "refractive index and optical absorption", "method": {"name": "r²SCAN+U by independent particles, moved to HSE06's gap, without excitons, local fields, phonons or spin–orbit coupling", "program": "dft", "known_error": "We have no test on magnets, and in our tests on 54 other crystals with direct gaps over 1.2 eV, it missed the refractive index measured below the gap by 3% on average."}, "notes": ["Those differ slightly, which adds to the error of any difference between the runs, and can by itself fail a check.", "In a magnet one shift for all transitions is crude, and those within an ion's own shell, which colour many such crystals, are missing.", "The onsets share the error of HSE06's gap. In our one test on a magnet of a 4d or 5d metal HSE06's gap was about 2 eV wider than the measured one, and in 44 magnetic insulators of 3d metals it missed by 0.7 eV on average.", "The remaining notes are on the crystal's structure and ground state.", "The gap in r²SCAN+U may be too narrow, but a U on Mo or W can also open a gap in a crystal that is really a metal.", "r²SCAN+U can choose the wrong magnetic order, or give one to a crystal that really has none.", "With a U, an order of the d orbitals can distort a crystal far more than it really does."], "caution": "Some of these results are doubtful; see the notes after them.", "values": {"refractive_index_at_long_wavelengths": 2.3, "electronic_permittivity": 5.31, "refractive_index_at_589_nm": 2.29, "refractive_index_at_589_nm_by_polarisation": {"at 3° from c": 2.19, "along b": 2.32, "nearly perpendicular to the bc plane": 2.38}, "birefringence_at_long_wavelengths": 0.26, "birefringence_at_589_nm": 0.19, "abbe_number": null, "onset_of_direct_absorption_at_1_per_μm_eV": 1.66, "onset_above_band_gap_eV": 0.1, "onset_of_direct_absorption_at_10_per_μm_eV": 3.73, "direct_absorption_at_589_nm_per_μm": 4.4, "efficiency_of_an_ideal_solar_cell_0.5_μm_thick_by_direct_absorption_percent": 25.2}, "structure": {"cell": {"a": 6.078, "b": 10.665, "c": 9.732, "beta": 90.52}, "sites": [["Zn", "4a", 0, 0.165, 0], ["Sc", "4a", 0.0054, 0.1682, 0.6017], ["Mo", "4a", 0.2354, 0.4203, 0.8175], ["Mo", "4a", 0.2381, 0.0865, 0.3234], ["Mo", "4a", 0.4983, 0.1624, 0.8185], ["O", "4a", 0.0055, 0.3304, 0.7179], ["O", "4a", 0.2202, 0.2489, 0.4521], ["O", "4a", 0.2516, 0.0876, 0.7195], ["O", "4a", 0.2538, 0.4144, 0.2208], ["O", "4a", 0.2745, 0.26, 0.9446], ["O", "4a", 0.4829, 0.484, 0.9534], ["O", "4a", 0.4837, 0.3296, 0.7009], ["O", "4a", 0.4905, 0.0005, 0.9324]], "relaxed_in": "r²SCAN+U (U = 2.7 eV on Mo)", "starting_structure": "a calculated one from the Materials Project"}, "ground_state": {"method": "r²SCAN+U", "program": "dft", "energy_above_hull_meV_per_atom": 63, "magnetic_order": "antiferromagnetic", "kind_of_order_is_decided_in_this_method": false}, "notes_on_the_results": {"notes": ["Every transition is moved up by 0.12 eV, which makes the least direct gap 1.61 eV, as in HSE06. The band gap in HSE06 is 1.55 eV, and without phonons nothing is absorbed between the two.", "The transition across r²SCAN+U's least direct gap is forbidden or nearly so: its Kane energy 2|p|²/m is under 0.01 eV. The first transition at that point whose mean Kane energy is 1 eV or more lies 2.86 eV higher.", "The polarisations' onsets lie close together: their spread, from where one reaches 1 per μm to where all do, is 0.06 eV.", "Up to 9 eV, the mean ε₂, smoothed, has peaks of 1.2 at 2.0 eV, 0.90 at 3.0 eV and 3.7 at 4.3 eV.", "Light of 589 nm lies above the direct gap, so the index there is the real part of a complex one, which we haven't tested and which can change fast with the wavelength. The mean index doesn't rise from 656 nm to 486, where it is 2.47 and 2.37, so it has no Abbe number.", "Sunlight (AM1.5G) offers 27.1 mA/cm² above the band gap of 1.55 eV, of which a film 500 nm thick on a mirror, with no reflection at its front, absorbs 21.9 by direct transitions. With only the radiative loss of a perfect absorber with that gap, a film's efficiency would be 25.2%.", "HSE06 can hold up moments and open a false gap in a compound of a 4d or 5d metal that is really a metal, as many ruthenates and molybdates are.", "The remaining notes are on the crystal's structure and ground state.", "The crystal's relaxation began in space group P6_3mc with 26 atoms in the primitive cell, and didn't keep that symmetry.", "The magnetic order is undecided, since the lowest states are too close to rank with confidence.", "Against the structure on which the magnetic orders were first compared, the lowest one's relaxation strains the crystal by up to 2.9% and shifts atoms by up to 0.06 Å.", "A U works against bonds between atoms of Mo or W, and favours moments in their place: in our tests with r²SCAN, it removed the pairs of MoO₂'s measured structure, and took the real La₂Mo₂O₇ from 9 to 67 meV per atom above the hull. Here such atoms have moments and lie near enough to bond, so those moments, the structure and any gap may be false, and the crystal may seem more stable than it is."]}, "run_times": {"this_property": ["HSE06 single point with band energies (52 atoms, 12 k-points, bands at 3 k-points, spin-polarised): 4.1 min on 32 vCPUs (AMD EPYC).", "PBEsol+U single point, 2 runs (52 atoms, 4 k-points, spin-polarised): 16 to 33 s each on 4 vCPUs (AMD EPYC).", "PBEsol+U search for the lowest filling of the orbitals (52 atoms, 4 k-points, spin-polarised, light settings): 2.3 min on 16 vCPUs (Intel Xeon).", "HSE06 single point with band energies (52 atoms, 12 k-points, bands at 3 k-points, spin-polarised): 15 min on 32 vCPUs (AMD EPYC).", "r²SCAN+U single point with independent-particle optics, 2 runs (52 atoms, 60 k-points, spin-polarised): 9.3 min (1 k-point for the optics, 145 empty bands) and 1.7 h (222 empty bands) on 16 vCPUs (AMD EPYC).", "Together these used 40 vCPU-hours."]}}